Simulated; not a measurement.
{"formula": "Na4GaRh3S8", "space_group": "R-3m", "property": "relaxed structure and formation energy", "method": {"name": "r²SCAN", "program": "dft", "known_error": "On compounds other than oxides and halides in our tests, it missed measured formation enthalpies by 0.06 eV per atom and volumes by 1.6% on average. Its competing phases and elements may have used any of our builds. Put on one zero, their energies agreed within 0.13 meV per atom in nine of ten, but about one magnetic run in fifty ended in another state."}, "notes": ["A learned potential took the relaxation's first steps, and DFT finished it. No distortion of lower symmetry was looked for, except any that an order of spins or orbitals brings, so the crystal may be unstable against one.", "The hull is built from a list of measured and predicted phases of these elements, in the same method. Most of those were relaxed by a learned potential and then loosely by DFT, which in a few left the potential's cell as it was.", "In our tests the cohesive energies of 22 transition metals missed by 0.4 eV per atom on average, and a compound carries its elements' errors in proportion.", "A label such as Na1 counts that element's sites, in the structure's order.", "Our list of phases has no other structure of this formula, so none was compared.", "The gap in r²SCAN is typically 20 to 30% too narrow, by our tests."], "caution": "Some of these results are doubtful; see the notes after them.", "structure": {"cell": {"a": 7.207, "c": 19.038}, "sites": [["Na", "3a", 0, 0, 0], ["Na", "9e", 0.5, 0, 0], ["Ga", "3b", 0, 0, 0.5], ["Rh", "9d", 0.5, 0, 0.5], ["S", "6c", 0, 0, 0.2295], ["S", "18h", 0.1632, 0.8368, 0.1012]], "relaxed_in": "r²SCAN", "before_relaxation": {"source": "a calculated one from the Alexandria database", "space_group": "R-3m", "cell": {"a": 7.279, "c": 19.086}, "sites": [["Na", "3a", 0, 0, 0], ["Na", "9e", 0.5, 0, 0], ["Ga", "3b", 0, 0, 0.5], ["Rh", "9d", 0.5, 0, 0.5], ["S", "6c", 0, 0, 0.2286], ["S", "18h", 0.1626, 0.8374, 0.1017]]}}, "values": {"formation_energy_eV_per_atom": -0.967, "energy_above_hull_meV_per_atom": 23, "cohesive_energy_eV_per_atom": 3.91, "band_gap_eV": 1.28, "density_g_per_cm3": 4.23, "volume_Å3_per_atom": 17.84, "magnetic_order": "none", "dimensions_of_bonding": 3, "is_polar": false, "nearest_neighbours_Å": {"Rh–S": 2.4, "Ga–S": 2.46, "Na–S": 2.8}, "neighbours": {"Na1": "6 S at 2.80 Å [NaS₆ octahedron, angles 78 to 102°]", "Na2": "6 S (4 at 2.85 and 2 at 2.87 Å) [NaS₆ octahedron, angles 78 to 102°]", "Ga": "6 S at 2.46 Å [GaS₆ octahedron, angles 83 to 97°]", "Rh": "6 S (2 at 2.40 and 4 at 2.41 Å) [RhS₆ octahedron, angles 83 to 97°]", "S1": "3 Rh at 2.40 Å and 3 Na at 2.87 Å", "S2": "2 Rh at 2.41 Å, 1 Ga at 2.46 Å and 3 Na (1 at 2.80 and 2 at 2.85 Å)"}, "shortest_distances_of_other_pairs_Å": {"Na–Na": 3.6, "Ga–Rh": 3.6, "Rh–Rh": 3.6, "Na–Ga": 3.79, "Na–Rh": 3.79}, "lowest_mixture_of_other_formulas": [{"formula": "NaRhS2", "space_group": "P-3m1", "share_of_atoms": 0.75, "formation_energy_eV_per_atom": -0.941, "structure_is_from": "Alexandria"}, {"formula": "NaGaS2", "space_group": "I-42d", "share_of_atoms": 0.25, "formation_energy_eV_per_atom": -1.134, "structure_is_by_analogy": true}], "energy_above_that_mixture_meV_per_atom": 23}, "notes_on_the_results": {"notes": ["Through its 6 S, Na1 shares edges with 6 Na and 6 Rh, and corners with 6 Ga. Through its 6 S, Na2 shares edges with 6 Na, 2 Ga and 4 Rh, and corners with 6 Rh. Through its 6 S, Ga shares edges with 6 Na and 6 Rh, and corners with 6 Na. Through its 6 S, Rh shares edges with 6 Na, 2 Ga and 4 Rh, and corners with 6 Na.", "The formation energy is relative to bcc Na, α-Ga, fcc Rh and orthorhombic S₈.", "No moments survive from a start with parallel spins.", "Whether the band gap is direct is left open, since the calculated cell is nearly 4 copies of a smaller one, whose bands it folds together."]}, "run_times": {"relaxation_and_ground_state": ["The learned potential PET-MAD, first guess at the structure, which DFT may not use (16 atoms): 12 s on 4 vCPUs (Intel Xeon).", "r²SCAN single point, 2 runs (16 atoms): 13 s (5×5×5 k-mesh) and 14 s (50 k-points, spin-polarised) on 4 vCPUs (Intel Xeon).", "r²SCAN relaxation (16 atoms, 50 k-points, 4 steps): 12 s on 4 vCPUs (Intel Xeon).", "r²SCAN single point with band energies, 2 runs (16 atoms, 50 k-points): 9 s (bands at 8 k-points) and 15 s (bands at 33 k-points) on 4 vCPUs (Intel Xeon).", "Together these used 5.0 vCPU-minutes."]}}